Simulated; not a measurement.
{"formula": "Pd5SnBi", "space_group": "P4/mmm", "property": "electric field gradients and quadrupole couplings", "method": {"name": "r²SCAN", "program": "our DFT code", "known_error": "In our tests on 74 crystals, 83 quadrupole couplings of various elements lay typically 10% from the measured ones, and within 25% four times in five, though small ones can be far off."}, "notes": ["The gradients are for atoms at rest. Vzz is the tensor's principal value of largest size. A coupling is the size of eQVzz/h, for the isotope's tabulated quadrupole moment Q (Stone, IAEA, INDC(NDS)-0833, 2021, and for Bi arXiv:2503.19488). A site's number counts its element's sites in the structure's order. The gradients are calculated with harder PAW data than usual, which can change the gradients at elements other than Bi by about a tenth.", "Spin–orbit coupling is left out, which can move the gradients at and beside Sn and Bi. In our tests it moved some heavy elements' by next to nothing, and Bi's in Bi₂Se₃ by over half."], "caution": "Some of these results are doubtful; see the notes after them.", "structure": {"cell": {"a": 4.024, "c": 7.786}, "sites": [["Pd", "1a", 0, 0, 0], ["Pd", "4i", 0, 0.5, 0.2531], ["Sn", "1c", 0.5, 0.5, 0], ["Bi", "1b", 0, 0, 0.5]], "relaxed_in": "r²SCAN", "starting_structure": "a calculated one from the Open Quantum Materials Database"}, "values": {"sites": {"Pd1": {"Vzz_1e21_V_per_m2": -5.3, "asymmetry": 0.0, "isotope": "105Pd", "quadrupole_coupling_size_MHz": 84.6, "highest_NQR_line_MHz": 25.4}, "Pd2": {"Vzz_1e21_V_per_m2": 4.85, "asymmetry": 0.7, "isotope": "105Pd", "quadrupole_coupling_size_MHz": 77.5, "highest_NQR_line_MHz": 21.5}, "Sn": {"Vzz_1e21_V_per_m2": -2.76, "asymmetry": 0.0}, "Bi": {"Vzz_1e21_V_per_m2": -21.1, "asymmetry": 0.0, "Vzz_axis": "along c", "isotope": "209Bi", "quadrupole_coupling_size_MHz": 216, "highest_NQR_line_MHz": 35.9}}}, "ground_state": {"method": "r²SCAN", "program": "our DFT code", "energy_above_hull_meV_per_atom": 34, "magnetic_order": "none"}, "notes_on_the_results": {"notes": ["By Löwdin's projections, Bi's p orbital along the axis of Vzz holds 1.15 electrons, and the two across it 1.05 each on average. These counts move charge from anions to cations, so they compare only between sites with like neighbours, and to about 0.03 electron. In our tests an imbalance of under 0.2 electron followed the gradient poorly.", "The gradient at Pd1 and Pd2 is what is left of large parts that cancel. In our repeats of gradients over 0.3 × 10²¹ V/m² that passed our other checks, our DFT code's and VASP's sizes differed by over a quarter at 3 of 36 sites of Pd and 12 of 55 of Pt.", "At Pd1, Pd2 and Sn, a coarser mesh of k-points may change the gradient by up to a quarter, or by 0.04 × 10²¹ V/m² where it is small."]}, "run_times": {"this_property": ["Our DFT code, r²SCAN single point with electric field gradients (7 atoms, 3,150 k-points, 800 eV cutoff): 26 s on 16 vCPUs (AMD EPYC).", "Our DFT code, r²SCAN single point with electric field gradients (7 atoms, 1,440 k-points, 800 eV cutoff): 52 s on 4 vCPUs (AMD EPYC).", "Our DFT code, r²SCAN single point (7 atoms, 720 k-points): 21 s on 4 vCPUs (AMD EPYC).", "Together these used 12 vCPU-minutes."]}}